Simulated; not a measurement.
{"formula": "Sm2Si2O7", "space_group": "P2_1/c", "property": "elastic stiffness", "method": {"name": "r²SCAN, from the stresses under strains of about 1% with the atoms relaxed, at 0 K", "program": "our DFT code", "known_error": "In our tests of r²SCAN on semiconductors and insulators without moments, the bulk modulus was typically 6% from the measured one (167 crystals), and the shear modulus 4%, mostly too high (57)."}, "notes": ["The constants are the independent ones, in Voigt's notation, with x along a and y in the plane of a and b.", "The first three moduli are a polycrystal's, as Hill's means of Reuss's and Voigt's bounds, and they give the sound speeds and the Debye temperature. The hydrostatic bulk modulus is a single crystal's, in the limit of zero pressure. The minimum conductivity is Cahill's estimate of what vibrations alone would carry in the same solid fully disordered, at high temperature, and isn't the crystal's.", "An elastically stable crystal can still have unstable vibrations.", "With 4f held in the core, any softening from those electrons' order or their response to a strain is left out. In our tests on 19 such crystals of trivalent lanthanides, eight of them elements, the bulk modulus was typically 4% from the measured one.", "The remaining notes are on the crystal's structure and ground state.", "The measured crystal that matches it was made under high pressure, and may be only metastable at normal pressure.", "Sm is calculated as trivalent, with its 4f electrons held in the core, so their moment and levels are left out. Its PAW file is pslibrary's, regenerated with an added f projector that was set by agreement with VASP.", "Sm's empty 4f level may really lie below the conduction band, and narrow the gap.", "The gap in r²SCAN is usually too narrow, unless a real 4f level lies inside it."], "values": {"bulk_modulus_GPa": 115, "shear_modulus_GPa": 55.0, "young_modulus_GPa": 142, "poisson_ratio": 0.29, "elastically_stable": true, "elastic_constants_GPa": {"C11": 268, "C12": 50.2, "C13": 57.1, "C22": 199, "C23": 68.3, "C33": 246, "C44": 50.3, "C55": 45.9, "C66": 34.4, "C15": 9.1, "C25": 14.7, "C35": 24.9, "C46": 16.4}, "density_g_per_cm3": 5.89, "hydrostatic_bulk_modulus_GPa": 111, "bulk_modulus_bounds_GPa": [111, 118], "shear_modulus_bounds_GPa": [47.9, 62.0], "universal_anisotropy_index": 1.5, "bulk_over_shear_modulus": 2.09, "young_moduli_along_x_y_z_GPa": [248, 174, 209], "linear_compressibilities_along_x_y_z_per_TPa": [2.56, 3.66, 2.77], "longitudinal_sound_speed_km_per_s": 5.65, "transverse_sound_speed_km_per_s": 3.06, "mean_sound_speed_km_per_s": 3.41, "debye_temperature_K": 443, "minimum_lattice_thermal_conductivity_W_per_m_K": 1.2}, "measured": ["Measured: density 5.11 g/cm³ (type G (pseudo-orthorhombic, P21/n), powder, 293 K, pycnometer).", "Measured: density 5.2 g/cm³ (monoclinic)."], "structure": {"cell": {"a": 6.598, "b": 6.68, "c": 12.616, "beta": 107.96}, "sites": [["Sm", "4e", 0.029, 0.107, 0.3616], ["Sm", "4e", 0.355, 0.1832, 0.1565], ["Si", "4e", 0.2075, 0.5746, 0.3909], ["Si", "4e", 0.396, 0.6746, 0.085], ["O", "4e", 0.0026, 0.7198, 0.3339], ["O", "4e", 0.1617, 0.1084, 0.9621], ["O", "4e", 0.2234, 0.009, 0.5488], ["O", "4e", 0.2932, 0.5054, 0.2891], ["O", "4e", 0.2965, 0.6703, 0.654], ["O", "4e", 0.3772, 0.0863, 0.3424], ["O", "4e", 0.4051, 0.7148, 0.4691]], "relaxed_in": "r²SCAN", "starting_structure": "a measured one from the Crystallography Open Database"}, "ground_state": {"method": "r²SCAN", "program": "our DFT code", "energy_above_hull_meV_per_atom": 0, "magnetic_order_without_4f_moments": "none"}, "run_times": {"this_property": ["Our DFT code, r²SCAN relaxation in a fixed cell for the elastic constants, 5 runs (44 atoms, 36 k-points): from 70 s (3 steps) to 2.8 min (5 steps) on 4 vCPUs (Intel Xeon), summing to 10 min.", "Our DFT code, r²SCAN relaxation in a fixed cell for the elastic constants, 3 runs (44 atoms, 36 k-points, 6 steps): 5 s each on one H100 GPU, summing to 15 s.", "Our DFT code, r²SCAN relaxation in a fixed cell for the elastic constants (44 atoms, 36 k-points, 6 steps): 49 s on 16 vCPUs (AMD EPYC).", "Together these used 55 vCPU-minutes and 15 s of an H100."]}}